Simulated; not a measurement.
{"formula": "Cd2(SO4)(OH)2", "space_group": "C2/c", "property": "point defect", "of": {"defect": "interstitial H"}, "method": {"name": "r²SCAN supercell at one k-point, searched from several starting structures in PBEsol, corrected for its size, and set against HSE06's band edges", "program": "VASP 6.6.1, with our DFT code for the band edges and the permittivity, and pydefect 0.10.1 for the correction", "known_error": "Hydrogen's levels were 0.07 eV from measured ones on average in eight semiconductors, though in wide gaps it came out deep where a shallow state is also seen; formation energies were 0.5 eV off for Schottky and Frenkel pairs, nearly all in halides, and a like calculation of neutral oxygen vacancies was 0.8 eV off."}, "notes": ["Charges from +1 to −1 were calculated, in a supercell of 88 atoms whose images lie 10.1 Å apart. There, at one mean-value k-point, away from Γ, VASP relaxed eleven defect structures with PBEsol, and then, with r²SCAN, the best at each charge that the defect held. A relaxation stops, often at its first step in the second functional, once it is predicted to gain under 4 meV more in the first or 8 meV in the second, and that gain is counted. One that runs out of steps may have up to 50 meV left. The size correction (after Kumagai and Oba) uses a static permittivity of 7.0 to 8.1 by axis.", "Only its likeliest places were calculated, so a lower one may have been missed. Only the nearest neighbours are listed, so longer bonds may be left out. HSE06 often makes so wide a gap too narrow, by a few tenths of an eV or, in the widest, by over 2 eV, so levels may lie further from one edge or both than is given, and one just inside the true gap may be missed. The edges' error also passes into the formation energies of charged states, and of those with a shallow or localised carrier.", "The remaining notes are on the crystal's structure and ground state.", "The gap in r²SCAN is typically 20 to 30% too narrow, by our tests."], "caution": "Some of these results are doubtful; see the notes after them.", "values": {"host_band_gap_eV": 4.57, "stable_charges": [1, -1], "transition_levels": [{"charges": "+1/-1", "above_valence_band_eV": 3.71, "below_conduction_band_eV": 0.87}], "formation_energy_with_fermi_level_at_valence_band_top_eV": {"+1": -1.64, "-1": 5.77}, "formation_energy_with_fermi_level_in_mid_gap_eV": 0.65, "growth_for_these_energies": {"favours_the_defect": "most", "chemical_potentials_from_elements_at_0_K_eV": {"H": -0.71}, "in_equilibrium_with": ["H₂ gas at 1000 K and 1 bar"]}, "opposite_growth": {"chemical_potentials_from_elements_at_0_K_eV": {"H": -1.27}, "in_equilibrium_with": ["O₂ gas at 1000 K and 1 bar", "solid Cd₃O₂(SO₄) from OQMD", "solid CdSO₄ from the Materials Project"], "adds_to_formation_energy_eV": 0.56}}, "structure": {"cell": {"a": 11.602, "b": 7.753, "c": 6.485, "beta": 116.74}, "sites": [["Cd", "8f", 0.2487, 0.0974, 0.1866], ["H", "8f", 0.0904, 0.1398, 0.6931], ["S", "4e", 0, 0.3132, 0.25], ["O", "8f", 0.0417, 0.2056, 0.108], ["O", "8f", 0.1093, 0.4248, 0.4058], ["O", "8f", 0.1816, 0.1335, 0.7995]], "relaxed_in": "r²SCAN", "starting_structure": "a calculated one from the Materials Project"}, "ground_state": {"method": "r²SCAN", "program": "our DFT code", "energy_above_hull_meV_per_atom": 0, "magnetic_order": "none"}, "notes_on_the_results": {"notes": ["Aligned by the mean electrostatic potential, HSE06's valence-band top lies 0.79 eV below r²SCAN's, and its conduction-band bottom 0.43 eV above r²SCAN's, whose gap is 3.35 eV with the supercell's settings. Unless it is said below, a deep level stays put while those edges move, so its depth changes by that edge's shift.", "The level (+1/−1) takes more than one electron at once (negative U), and there the charge 0 lies 0.41 eV higher with its electron self-trapped (and its self-interaction taken out).", "At a charge of +1, it has 1 O at 1.00 Å. At a charge of −1, it has 2 Cd at 1.89 to 2.07 Å, and 2 O atoms have moved 0.7 to 0.9 Å away from it.", "The following capture's numbers are only for information, and aren't settled, since one of its two states is never stable. At a charge of 0 the defect can capture a hole from the valence-band top, which frees 4.11 eV. The atoms then move, by 4.8 amu^½ Å in mass-weighted distance, and give 1.37 eV to phonons, so the emission peaks at 2.75 eV. Of that relaxation, 0.40 eV is the correction for the cell's size, mostly for the ions' polarisation beyond it. The motion and its forces are only those within the cell. By the forces that set off that motion, the phonons' mean energy is 63 meV, and so the Huang–Rhys factor is 22. That makes the band 0.69 eV wide at half its height in the cold, and 0.75 eV at 300 K. The two states' parabolas cross 1.4 eV up, which is the classical barrier to capture without light. Any error in HSE06's gap passes into these energies. This capture is at the level (+1/0), 4.11 eV above the valence-band top and 0.46 eV below the conduction-band bottom. That isn't among the levels above, since the state at a charge of 0 misses being stable by 0.41 eV where it comes nearest. In that state the electron traps itself. 45% of its orbital is on one Cd, with 14% in all on two O nearby. The Cd's 6 bonds to O, of 2.16 to 2.58 Å, lengthen by between 0.07 and 0.38 Å. The Cd moves 0.22 Å relative to those neighbours.", "With the Fermi level at the valence-band top, the formation energy is 2.48 eV at a charge of 0. By these runs that charge is never stable.", "H₂ and O₂ are taken as no richer than at 1000 K and 1 bar, and all else is at 0 K. Steam and hydrogen's other gaseous compounds are counted only as solids at 0 K, so in a crystal that hydrogen reduces easily the true formation energy is higher. With the Fermi level less than 1.64 eV above the valence-band top its energy is below zero, so it would form until it had pushed the Fermi level back."]}, "run_times": {"this_property": ["Our DFT code, r²SCAN single point (22 atoms, 36 k-points): 15 s on 4 vCPUs (Intel Xeon).", "Our DFT code, HSE06 single point with band energies (22 atoms, 3×3×3 k-mesh, bands at 1 k-point): 52 s on 16 vCPUs (AMD EPYC).", "Our DFT code, r²SCAN single point with band energies (22 atoms, 75 k-points, bands at 4 k-points): 21 s on 4 vCPUs (Intel Xeon).", "Our DFT code, r²SCAN DFPT Γ-point phonons, permittivity and Born charges with their ground state (22 atoms, 36 k-points, further k-points of its own for the field's response): 46 s on 16 vCPUs (AMD EPYC).", "pydefect, finite-size charge corrections, 17 runs: 2 to 5 s each on 4 vCPUs, summing to 49 s.", "Its runs, timed or not, include those on the perfect crystal, and any on an element, but not those behind its hull of competing phases."]}}